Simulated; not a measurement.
{"formula": "SrCu2O3", "space_group": "Cmmm", "property": "Bader charges", "method": {"name": "r²SCAN, with Bader's analysis of the density", "program": "our DFT code", "known_error": "In our tests on over 100 crystals, our DFT code's and VASP's mean charges of an element differed by 0.01 e in the median, and by about 0.3 e at most, in perchlorates, where our DFT code's match a calculation with all the electrons."}, "notes": ["Sites are numbered by element in the order of the structure's list, and are given only where an element's atoms differ by 0.05 e or more.", "A Bader charge is not an oxidation state: in a salt it's usually smaller, and in an alloy it also counts how the atoms share the space.", "Our own script averages the atoms' charges, and gives any maximum of the density on a bond between two like atoms of a non-metal or metalloid to those atoms.", "The remaining notes are on the crystal's structure and ground state.", "The measured crystal that matches it was made under high pressure, and may be only metastable at normal pressure.", "r²SCAN can choose the wrong magnetic order, or give one to a crystal that really has none."], "caution": "The crystal's structure or ground state is in some doubt; see the notes after the results.", "structure": {"cell": {"a": 3.919, "b": 11.526, "c": 3.505}, "sites": [["Sr", "2a", 0, 0, 0], ["Cu", "4j", 0, 0.3347, 0.5], ["O", "2c", 0.5, 0, 0.5], ["O", "4j", 0, 0.1703, 0.5]], "relaxed_in": "r²SCAN", "starting_structure": "a calculated one from the Materials Project"}, "values": {"mean_charges_e": {"Sr": 1.6, "Cu": 1.05, "O": -1.23}, "charges_of_unlike_sites_e": {"O1": -1.31, "O2": -1.19}, "mean_basin_volumes_Å3": {"Sr": 15.8, "Cu": 12.2, "O": 13.0}}, "ground_state": {"method": "r²SCAN", "program": "our DFT code", "energy_above_hull_meV_per_atom": 8, "magnetic_order": "antiferromagnetic"}, "notes_on_the_results": {"notes": ["The remaining notes are on the crystal's structure and ground state.", "The crystal's relaxation began in space group Pmmn with 12 atoms in the primitive cell, and ended within 0.03 Å of the higher symmetry of space group Cmmm.", "Without a U, the gap in r²SCAN of a compound with moments on an open d shell can be several times too narrow."]}, "run_times": {"this_property": ["Our DFT code, r²SCAN single point with Bader charges (24 atoms, 112 k-points, spin-polarised): 24 s on 16 vCPUs (AMD EPYC)."]}}